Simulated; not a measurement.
{"formula": "V3Mn4Al", "space_group": "Pmmm", "property": "optical response and colour of a metal", "method": {"name": "r²SCAN", "program": "dft", "known_error": "In our tests on 21 metals, its reflectance near 633 nm missed the measured one by 4 percentage points in the median, but by 19 to 28 in copper, TiN and AuAl₂, and in an earlier test by 38 in VN."}, "notes": ["The spectrum is that of independent particles, without local fields or spin–orbit coupling. The free electrons' damping isn't calculated, but taken as 0.1 eV. The transitions between bands are smeared by 0.1 eV, and their lifetimes, which would smooth peaks and dips, are left out.", "A reflectance is a flat surface's at normal incidence, and the colour is that of its mirror reflection in daylight. They and ε are means over polarisations. The film is free-standing and has that mean ε, and the sunlight is AM1.5G. The sphere is far smaller than the wavelength, and a value for a range is a mean over photon energy.", "These are the figures of the magnetic order that is given, and can change much with that order. The plasma energy and colour can be far off if the moments are false.", "The lowest plasmon is taken as the first energy at which ε₁ rises through zero with an ε₂ under 2, or under 5 if that zero is sharp. The strongest peak of energy loss can lie far higher. Over 8 eV ε₁ often grazes zero, so the plasmon can be many eV wide, and another zero could have counted. Its energy hasn't been tested against measurement.", "The remaining notes are on the crystal's structure and ground state.", "r²SCAN can give a metal moments that are too large, or that the real one lacks, and can choose the wrong order.", "r²SCAN's large moments on V made several metals' volumes over 5% too large in our tests."], "structure": {"cell": {"a": 3.02, "b": 4.239, "c": 8.474}, "sites": [["V", "1a", 0, 0, 0], ["V", "2r", 0, 0.5, 0.2563], ["Mn", "1f", 0.5, 0.5, 0], ["Mn", "1h", 0.5, 0.5, 0.5], ["Mn", "2s", 0.5, 0, 0.2456], ["Al", "1c", 0, 0, 0.5]], "relaxed_in": "r²SCAN", "starting_structure": "a calculated one from the Alexandria database"}, "values": {"unscreened_plasma_energy_of_free_electrons_eV": 3.78, "least_unscreened_plasma_energy_over_polarisations_eV": 3.59, "polarisation_of_plasmon_and_onset": "none, as they are those of the mean ε", "lowest_plasmon_eV": 16.13, "interband_onset_eV": null, "reflectance_percent": {"450 nm": 49, "550 nm": 50, "633 nm": 52, "650 nm": 53}, "permittivity_at_633_nm": {"ε1": 6.4, "ε2": 23}, "interband_ε2": {"0.5 eV": 41, "0.75 eV": 25, "1 eV": 18, "1.25 eV": 19, "1.5 eV": 21, "2 eV": 22, "3 eV": 20, "5 eV": 9.6}, "colour_CIELAB": {"L*": 76, "a*": 2, "b*": 1, "C*": 2}, "sunlight_absorbed_by_an_opaque_piece_percent": 47, "daylight_through_a_10_nm_film_percent": 22, "width_of_hyperbolic_range_eV": 0.0, "absorption_of_a_small_sphere_in_water_um2_per_um3": {"400 to 700 nm": 11, "700 to 1350 nm": 5.0}, "mean_interband_ε2_from_800_to_2500_nm": 23}, "ground_state": {"method": "r²SCAN", "program": "dft", "energy_above_hull_meV_per_atom": 8, "magnetic_order": "ferrimagnetic"}, "notes_on_the_results": {"notes": ["The free electrons' plasma energy is 3.78 eV (3.6 along a, 3.8 along b and 4.0 along c). The mean ε₁ first rises through zero at 0.95 eV, but with an ε₂ of 20 that is too damped to count as a plasmon. The lowest zero that is sharp, or has little loss, is the plasmon at 16.13 eV.", "Up to 8 eV, the mean ε₂ of the transitions between bands has local peaks of 24 at 1.8 eV and 5.5 at 7.3 eV. It is already over 1 at 0.3 eV, the lowest energy that is looked at, so no onset is given. A clear window, in which it stays under 1 just above the plasmon, is looked for only where the plasmon lies under 5 eV.", "At 633 nm, depending on the polarisation, it reflects 51% along a, 54% along b and 52% along c, a contrast of 2 points by the unrounded values.", "The absorption of a small sphere of it in water has no strong, clear peak between 0.5 and 5 eV, but rises to 54 μm² per μm³ by 5 eV. The sphere's plasmon needs ε₁ near −3.5 and a small ε₂.", "From 3.60 eV to 3.72 eV, ε₁ is negative for one polarisation and positive for another, and that is the widest of several such stretches. But to count as hyperbolic it has to be larger in size than ε₂ in both, and no such range is 0.05 eV wide. Within that stretch it comes nearest at 3.63 eV, where ε is 0.23 + 17i along a, 0.49 + 18i along b and −0.49 + 19i along c."]}, "run_times": {"this_property": ["r²SCAN single point with independent-particle optics (8 atoms, 800 k-points, 400-point k-mesh for the optics, 126 bands, k·p interpolation between the k-points, spin-polarised): 62 s on 16 vCPUs (AMD EPYC)."]}}